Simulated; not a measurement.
{"formula": "La2MgSnO6", "space_group": "R-3", "property": "orbital make-up of the electronic states", "method": {"name": "r²SCAN, with Löwdin's projections of the states", "program": "our DFT code", "known_error": "In our tests on 61 crystals, our DFT code and VASP agreed within 0.05 eV on a centre and 1 point on a share nine times in ten, but another choice of orbitals often changes a share by 10 to 60% of itself, and typically moves a centre by 0.1 eV, or by 0.3 for an early metal's d and 0.7 for a metal's p."}, "notes": ["Our DFT code projects the states on free atoms' orbitals, made orthogonal by Löwdin's method, and our own script averages over energy, so counts and shares are approximate.", "A shell's centre is the mean energy of the middle 80% of its filled states, over all its element's atoms, and its marks are the means around their 10% and 90% points. Its count includes its share of the bonds, so a formally empty shell has one too.", "What a shell has below the lowest energy that is counted, as in the 2s bands of N, O and F, is left out, so its count can be short.", "Energies are from the valence-band top, and states are counted down to −12 eV, or −17 for Sn 5s. A shell may have gaps between its marks, so its centre is a mean and needn't be a level. Weight in a distant band can pull a mark far out, and the centre too.", "The shares of the highest filled and the lowest empty state are means over any states that are degenerate with them. Those within 0.3 eV can differ, since a flatter band nearby can outweigh that state.", "The rest of the states lies in shells that aren't named, such as most elements' outer s, or in no orbital, as between the atoms. At the lowest empty state it is so large that the named shells are a poor description. Most metals' empty p shells aren't projected on, so their neighbours' counts and shares take in part of that weight.", "The d shell of La is wide enough to take in part of the neighbours' states, so its weight in the filled states can be too high.", "The f shell of La is empty in the free atom, so its count is mixed in from other states, and its weight in the filled states depends much on the projection.", "r²SCAN puts the empty f levels of La too low, so their share of the lowest empty states can be too high.", "These states are calculated without spin–orbit coupling, which would split Sn 5p.", "The remaining notes are on the crystal's structure and ground state.", "The gap in r²SCAN is typically 20 to 30% too narrow, by our tests."], "caution": "The crystal's structure or ground state is in some doubt; see the notes after the results.", "structure": {"cell": {"a": 5.707, "c": 13.712}, "sites": [["La", "6c", 0, 0, 0.2501], ["Mg", "3a", 0, 0, 0], ["Sn", "3b", 0, 0, 0.5], ["O", "18f", 0.0026, 0.419, 0.2504]], "relaxed_in": "r²SCAN", "starting_structure": "a calculated one from the Alexandria database"}, "values": {"filled_shells": {"La 5d": {"electrons_per_atom": 1.2, "centre_eV": -2.08, "lower_mark_eV": -3.9, "upper_mark_eV": -0.7}, "La 4f": {"electrons_per_atom": 0.2, "centre_eV": -1.33, "lower_mark_eV": -3.3, "upper_mark_eV": -0.5}, "Sn 5s": {"electrons_per_atom": 0.6, "centre_eV": -5.96, "lower_mark_eV": -7.1, "upper_mark_eV": -4.8}, "Sn 5p": {"electrons_per_atom": 0.8, "centre_eV": -3.4, "lower_mark_eV": -4.2, "upper_mark_eV": -1.9}, "O 2p": {"electrons_per_atom": 5.0, "centre_eV": -1.61, "lower_mark_eV": -3.9, "upper_mark_eV": -0.4}}, "shares_within_0.3_eV_of_the_valence_band_top_percent": {"O 2p": 93, "La 5d": 2, "La 4f": 1, "the rest": 3}, "shares_within_0.3_eV_of_the_conduction_band_bottom_percent": {"La 4f": 81, "La 5d": 12, "O 2p": 2, "Sn 5s": 1, "the rest": 4}, "shares_of_the_highest_filled_state_percent": {"O 2p": 94, "La 5d": 2, "the rest": 3}, "shares_of_the_lowest_empty_state_percent": {"Sn 5s": 20, "La 4f": 14, "O 2p": 14, "the rest": 51}}, "ground_state": {"method": "r²SCAN", "program": "our DFT code", "energy_above_hull_meV_per_atom": 15, "magnetic_order": "none"}, "notes_on_the_results": {"notes": ["The remaining notes are on the crystal's structure and ground state.", "The crystal lies 15 meV per atom above another structure of this formula, one from the Materials Project in space group P2_1/c."]}, "run_times": {"this_property": ["Our DFT code, r²SCAN single point with density of states (10 atoms, 6×6×6 k-mesh, 12×12×12 k-mesh for the density of states): 14 s on 16 vCPUs (AMD EPYC)."]}}